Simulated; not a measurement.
{"formula": "LaYO3", "space_group": "Pnma", "property": "Seebeck coefficient against doping and temperature", "of": {"carriers": "holes"}, "method": {"name": "Boltzmann equation at a constant relaxation time, on HSE06's bands with spin–orbit coupling, as our own script fitted them to its levels and r²SCAN's", "program": "The DFT code and BoltzTraP2 26.3.1", "known_error": "In our only tests with gaps over 1 eV in r²SCAN, on three oxides and TiCoSb, whose gaps reach 2.2 eV, it fell short of all 14 measured coefficients, typically by a third."}, "notes": ["BoltzTraP2 interpolated the bands from 151 k-points that symmetry leaves distinct, and misses further points near the edges by about 3 meV.", "Each mass is that of one parabolic band with as many holes and the same conductivity or Seebeck coefficient.", "The values without an axis are for grains of all orientations side by side.", "While one sign of carrier conducts, the coefficient depends on how the relaxation time changes with energy, and not on its length. The second set of values has scattering in proportion to the density of states, which in doped crystals missed measurements by more, nearly always falling short, and sometimes had the wrong sign.", "Doping only moves the Fermi level in the static crystal's bands, which is crude at 10²¹ per cm³. Phonon drag and polarons are left out, and whether the crystal can be so doped or so heated isn't calculated.", "The remaining notes are on the crystal's structure and ground state.", "The gap in r²SCAN is typically 20 to 30% too narrow, by our tests."], "caution": "Some of these results are doubtful; see the notes after them.", "values": {"seebeck_coefficient_microvolt_per_K": null}, "structure": {"cell": {"a": 6.089, "b": 8.526, "c": 5.885}, "sites": [["La", "4c", 0.0489, 0.25, 0.4844], ["Y", "4a", 0, 0, 0], ["O", "4c", 0.4405, 0.25, 0.6296], ["O", "8d", 0.1938, 0.569, 0.692]], "relaxed_in": "r²SCAN", "starting_structure": "a calculated one from the Materials Project"}, "ground_state": {"method": "r²SCAN", "program": "dft", "energy_above_hull_meV_per_atom": 16, "magnetic_order": "none"}, "notes_on_the_results": {"notes": ["The fit to HSE06's levels misses by more than our check allows. So the figures are only a guide, and aren't counted as this crystal's values.", "The bands are r²SCAN's, corrected by a fit to HSE06's own levels at 62 k-points. Near the edges the fit misses a point that is left out of it by about 37 meV, on average.", "The bands have a gap of 6.30 eV, against a gap of 4.98 eV in r²SCAN with spin–orbit coupling. HSE06 places f bands only roughly, so these results would be unreliable if the narrow f bands of La lay near a band edge, which this calculation doesn't tell.", "Within 0.3 eV of their top, the valence bands have maxima at a point near k = (0.13, 0, 0.3) (4 valleys), at a point near k = (0.37, 0.25, 0) (4 valleys, 0.01 eV lower), at Γ (one valley, 0.05 eV lower), at a point near k = (0.5, 0.23, 0) (2 valleys, 0.05 eV lower) and further off at other points. Here k is in the reciprocal axes of the conventional cell. Near the conduction band's bottom the fit misses one of HSE06's own levels by 186 meV. Valleys with a barrier of under 15 meV between them count as one.", "The highest power factor is sought among the dopings of 10¹⁷ to 10²¹ per cm³ that give the coefficient the carriers' own sign, and leave the Fermi level within 0.5 eV of the gap. At 600 and 900 K it is still rising at one of those limits."]}, "run_times": {"this_property": ["r²SCAN+SOC single point with band energies, 6 runs (20 atoms, 36 k-points): from 48 s (bands at 8 k-points) to 2.5 min (bands at 36 k-points) on 16 vCPUs, summing to 10 min.", "Gaussian-process model of a hybrid's correction to the bands, 5 runs: 2 to 4 s each on 4 vCPUs, summing to 15 s.", "HSE06+SOC single point with band energies, 5 runs (20 atoms, 18 k-points, light settings): from 9.2 min (bands at 9 k-points) to 25 min (bands at 12 k-points) on 32 vCPUs (AMD EPYC), summing to 76 min.", "BoltzTraP2, band interpolation and Boltzmann transport (20 atoms, 31 bands, 151 irreducible k-points): 7 s on 4 vCPUs (Intel Xeon).", "BoltzTraP2, band interpolation and search for valleys (20 atoms, 31 bands, 151 irreducible k-points): 2 s on 4 vCPUs (Intel Xeon).", "Together these used 43 vCPU-hours."]}}